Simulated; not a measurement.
{"formula": "Ni13Al2", "space_group": "P-1", "property": "orbital make-up of the electronic states", "method": {"name": "r²SCAN, with Löwdin's projections of the states", "program": "our DFT code", "known_error": "In our tests on 61 crystals, our DFT code and VASP agreed within 0.05 eV on a centre and 1 point on a share nine times in ten, but another choice of orbitals often changes a share by 10 to 60% of itself, and typically moves a centre by 0.1 eV, or by 0.3 for an early metal's d and 0.7 for a metal's p."}, "notes": ["Our DFT code projects the states on free atoms' orbitals, made orthogonal by Löwdin's method, and our own script averages over energy, so counts and shares are approximate.", "A shell's centre is the mean energy of the middle 80% of its filled states, over all its element's atoms, and its marks are the means around their 10% and 90% points. Its count includes its share of the bonds, so a formally empty shell has one too.", "Energies are from the Fermi level, and states are counted down to −12 eV, or −17 for Al 3p. A shell may have gaps between its marks, so its centre is a mean and needn't be a level. Weight in a distant band can pull a mark far out, and the centre too.", "Densities of states are of both spins, and are converged to about 5%, except beside narrow peaks and in dips. Those at the Fermi level are averaged over about 0.1 eV, so beside a steep edge they take in its tail.", "The rest of the states lies in shells that aren't named, such as most elements' outer s, or in no orbital, as between the atoms. Most metals' empty p shells aren't projected on, so their neighbours' counts and shares take in part of that weight.", "The remaining notes are on the crystal's structure and ground state.", "r²SCAN can give a metal moments that are too large, or that the real one lacks, and can choose the wrong order."], "values": {"filled_shells": {"Ni 3d": {"electrons_per_atom": 8.8, "centre_eV": -2.2, "lower_mark_eV": -4.1, "upper_mark_eV": -0.7}, "Al 3p": {"electrons_per_atom": 2.6, "centre_eV": -4.45, "lower_mark_eV": -7.4, "upper_mark_eV": -1.5}}, "states_at_the_fermi_level_per_eV_per_atom": 0.99, "mean_states_per_eV_per_atom_in_ranges_from_the_fermi_level": {"−1.5 to 0 eV": 1.78, "−0.3 to 0 eV": 1.0, "0 to 0.3 eV": 1.08, "0 to 1.5 eV": 0.56}, "shares_at_the_fermi_level_percent": {"Ni 3d": 90, "Al 3p": 3, "the rest": 7}, "states_at_the_fermi_level_per_eV_per_atom_of_its_element": {"Ni 3d": 1.03, "Al 3p": 0.2}}, "structure": {"cell": {"a": 5.507, "b": 5.559, "c": 6.084, "alpha": 68.36, "beta": 69.15, "gamma": 84.23}, "sites": [["Ni", "1a", 0, 0, 0], ["Ni", "2i", 0.0697, 0.7404, 0.3987], ["Ni", "2i", 0.1971, 0.2026, 0.199], ["Ni", "2i", 0.2685, 0.9372, 0.6027], ["Ni", "2i", 0.3328, 0.6676, 0.0024], ["Ni", "2i", 0.3975, 0.4003, 0.3931], ["Ni", "2i", 0.4695, 0.13, 0.798], ["Al", "2i", 0.1426, 0.4654, 0.7859]], "relaxed_in": "r²SCAN", "starting_structure": "a calculated one from the Alexandria database"}, "ground_state": {"method": "r²SCAN", "program": "our DFT code", "energy_above_hull_meV_per_atom": 47, "magnetic_order": "ferromagnetic"}, "notes_on_the_results": {"notes": ["Within 1.5 eV of the Fermi level the density of states, per eV and atom and averaged over about 0.1 eV, is highest (2.64) at −0.90 eV. Within 1.5 eV of the Fermi level it is lowest (0.31) at the upper end of that range."]}, "run_times": {"this_property": ["Our DFT code, r²SCAN single point with density of states (15 atoms, 7×7×7 k-mesh, 13×13×13 k-mesh for the density of states, spin-polarised): 5.1 min on 16 vCPUs (AMD EPYC)."]}}